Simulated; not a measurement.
{"formula": "ScSI", "space_group": "Pmmn", "property": "relaxed structure and ground state", "method": {"name": "vdW-DF2", "program": "VASP 6.6.1", "in_general": "The crystal is relaxed with density functional theory in VASP, a plane-wave PAW code, using vdW-DF2, a nonlocal van der Waals functional, with spin. DFT starts from a learned potential's guess (PET-MAD or PET-OMat) where that lies near the starting structure, and from the starting structure too where the guess goes far. A few collinear magnetic orders are tried wherever a moment survives, and the relaxation keeps the starting symmetry unless such an order lowers it. All this is at 0 K, for perfectly ordered crystals, without zero-point energy, spin–orbit coupling or a Hubbard U. VASP gives the energies, forces and stresses, and our own optimiser moves the atoms and the cell, with the stress corrected for the finite cutoff.", "caveats": ["Spin–orbit coupling, which is left out, may narrow this gap. In our tests on 207 iodides, pooled over methods from PBE and r²SCAN to hybrids and G₀W₀, it took 0.2 eV off the gap in the median, and up to 0.5."]}, "values": {"volume_Å3_per_atom": 32.13, "density_g_per_cm3": 3.51, "formation_energy_eV_per_atom": -1.761, "band_gap_eV": 1.74, "least_direct_gap_eV": 1.74, "magnetic_order": "none"}, "structure": {"origin_choice": 2, "cell": {"a": 4.02, "b": 5.154, "c": 9.304}, "sites": [["Sc", "2a", 0.25, 0.25, 0.1127], ["S", "2b", 0.25, 0.75, 0.0709], ["I", "2b", 0.25, 0.75, 0.6551]], "relaxed_in": "vdW-DF2", "starting_structure": "a calculated one, made by putting other elements into a structure from the Materials Project or the Crystallography Open Database and relaxing it with the learned potential PET-OMat", "before_relaxation": {"space_group": "Pmmn", "origin_choice": 2, "cell": {"a": 3.927, "b": 5.105, "c": 10.147}, "sites": [["Sc", "2a", 0.25, 0.25, 0.0992], ["S", "2b", 0.25, 0.75, 0.0671], ["I", "2b", 0.25, 0.75, 0.6909]]}}, "notes_on_the_results": {"notes": ["Relaxed ScSI: space group Pmmn, 6 atoms in the primitive cell, 32.13 Å³ per atom, 3.51 g/cm³", "Neighbours: Sc has 4 S (2 at 2.61 and 2 at 2.64 Å) and 2 I at 2.95 Å [ScS₄I₂ octahedron, angles 84 to 99°]. S has 4 Sc (2 at 2.61 and 2 at 2.64 Å). I has 2 Sc at 2.95 Å (86° apart). The shortest Sc–Sc distance is 3.88 Å.", "The strongest bonds, judged by their lengths, form layers, and the shortest contact between those is I–I at 4.36 Å.", "DFT ends in this structure both from the starting structure and from a learned potential's guess.", "Formation energy: −1.761 eV per atom, from hcp Sc (space group P6_3/mmc), orthorhombic S₈ (space group Fddd) and solid I₂ (space group Cmce).", "Magnetism: no moments survive from a start with parallel spins.", "Band gap (vdW-DF2): 1.74 eV, direct, at Γ. Spin–orbit coupling, which is left out, may narrow this gap. In our tests on 207 iodides, pooled over methods from PBE and r²SCAN to hybrids and G₀W₀, it took 0.2 eV off the gap in the median, and up to 0.5."]}, "run_times": {"this_calculation": ["VASP, vdW-DF2 single point, 2 runs (6 atoms, 24 k-points, spin-polarised, light settings): 27 to 36 s each on 16 vCPUs.", "The learned potential PET-OMat, finite-difference Hessian to precondition DFT's relaxation, 4 runs (6 atoms): 9 to 11 s each on 4 vCPUs (AMD EPYC), summing to 41 s.", "VASP, vdW-DF2 relaxation, 4 runs (6 atoms): from 86 s (18 k-points, 3 steps) to 3.0 min (96 k-points, 3 steps) on 16 vCPUs, summing to 9.4 min.", "VASP, vdW-DF2 single point with band energies (6 atoms, 48 k-points, bands at 92 k-points): 78 s on 16 vCPUs (AMD EPYC).", "Together these used 3.2 vCPU-hours."]}}